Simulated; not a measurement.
{"formula": "Ca4NiCo3Si8O24", "space_group": "P1", "property": "electric field gradients and quadrupole couplings", "method": {"name": "r²SCAN+U (U = 2.4 eV on Ni and 2.3 eV on Co)", "program": "our DFT code", "known_error": "In our tests on 74 crystals, none a known magnet or with a U, 83 quadrupole couplings lay typically 10% from the measured ones, but small ones can be far off, and in four salts with nearly degenerate d orbitals Fe's Mössbauer splittings were mostly 1.6 to 3 times too large."}, "notes": ["The gradients are for atoms at rest. Vzz is the tensor's principal value of largest size. A coupling is the size of eQVzz/h, for the isotope's tabulated quadrupole moment Q (Stone, IAEA, INDC(NDS)-0833, 2021). A site's number counts its element's sites in the structure's order.", "The gradient at Ni is less sure than the known error says. In our repeats of gradients over 0.3 × 10²¹ V/m² that passed our other checks, our DFT code's and VASP's sizes differed by over a quarter at 17 of 48 sites of Ni and 12 of 44 of Ir, against 4% of all others.", "The gradients are those of the magnetic state, whose order, uneven filling of the orbitals or slight distortion can give a site a gradient or an asymmetry that the structure's symmetry forbids. Where it makes a site's atoms differ, the largest is given. An NQR line leaves out the hyperfine field of that order, which would split it.", "The remaining notes are on the crystal's structure and ground state.", "In our tests on oxides, the gap in r²SCAN with a U missed measured ones by 0.5 eV on average, and was about as often too wide as too narrow.", "r²SCAN+U can choose the wrong magnetic order, or give one to a crystal that really has none."], "caution": "The crystal's structure or ground state is in some doubt; see the notes after the results.", "structure": {"cell": {"a": 5.258, "b": 6.63, "c": 13.252, "alpha": 90.74, "beta": 101.34, "gamma": 101.54}, "sites": [["Ca", "1a", 0, 0, 0], ["Ca", "1a", 0.2006, 0.4046, 0.7027], ["Ca", "1a", 0.4986, 1.0005, 0.5006], ["Ca", "1a", 0.7019, 0.4032, 0.2016], ["Ni", "1a", 0.3963, 0.7937, 0.8971], ["Co", "1a", 0.3041, 0.6094, 0.3045], ["Co", "1a", 0.8038, 0.6095, 0.8054], ["Co", "1a", 0.8964, 0.7947, 0.3975], ["Si", "1a", 0.0606, 0.5082, 0.0407], ["Si", "1a", 0.1421, 0.8975, 0.6623], ["Si", "1a", 0.235, 0.0814, 0.2536], ["Si", "1a", 0.4662, 0.3218, 0.9485], ["Si", "1a", 0.5582, 0.5078, 0.5413], ["Si", "1a", 0.6418, 0.8955, 0.1602], ["Si", "1a", 0.7327, 0.0819, 0.7548], ["Si", "1a", 0.9654, 0.3222, 0.4485], ["O", "1a", 0.0619, 0.6747, 0.9537], ["O", "1a", 0.0828, 0.5917, 0.1559], ["O", "1a", 0.1176, 0.8137, 0.547], ["O", "1a", 0.1467, 0.7322, 0.7497], ["O", "1a", 0.2331, 0.9086, 0.3372], ["O", "1a", 0.2699, 0.3331, 0.5174], ["O", "1a", 0.2897, 0.3692, 0.0361], ["O", "1a", 0.3347, 0.0909, 0.9069], ["O", "1a", 0.3673, 0.3123, 0.2948], ["O", "1a", 0.4122, 0.0336, 0.1663], ["O", "1a", 0.4294, 0.0732, 0.6855], ["O", "1a", 0.4663, 0.4975, 0.8661], ["O", "1a", 0.5565, 0.6742, 0.4545], ["O", "1a", 0.5827, 0.5902, 0.6568], ["O", "1a", 0.6171, 0.8139, 0.0446], ["O", "1a", 0.644, 0.7295, 0.2472], ["O", "1a", 0.7278, 0.9071, 0.8376], ["O", "1a", 0.7717, 0.334, 0.0167], ["O", "1a", 0.7885, 0.3701, 0.5359], ["O", "1a", 0.8326, 0.0914, 0.4073], ["O", "1a", 0.8673, 0.3122, 0.7966], ["O", "1a", 0.9104, 0.0338, 0.6677], ["O", "1a", 0.9306, 0.0702, 0.1845], ["O", "1a", 0.9674, 0.4956, 0.3652]], "relaxed_in": "r²SCAN+U (U = 2.4 eV on Ni and 2.3 eV on Co)", "starting_structure": "a calculated one from the Materials Project"}, "values": {"sites": {"Ca1": {"Vzz_1e21_V_per_m2": 4.07, "asymmetry": 0.79, "isotope": "43Ca", "quadrupole_coupling_size_MHz": 4.02, "highest_NQR_line_MHz": 0.804}, "Ca2": {"Vzz_1e21_V_per_m2": 4.05, "asymmetry": 0.76, "isotope": "43Ca", "quadrupole_coupling_size_MHz": 3.99, "highest_NQR_line_MHz": 0.803}, "Ca3": {"Vzz_1e21_V_per_m2": 4.03, "asymmetry": 0.77, "isotope": "43Ca", "quadrupole_coupling_size_MHz": 3.98, "highest_NQR_line_MHz": 0.799}, "Ca4": {"Vzz_1e21_V_per_m2": 4.02, "asymmetry": 0.76, "isotope": "43Ca", "quadrupole_coupling_size_MHz": 3.96, "highest_NQR_line_MHz": 0.797}, "Ni": {"Vzz_1e21_V_per_m2": -0.83, "asymmetry": 0.65, "isotope": "61Ni", "quadrupole_coupling_size_MHz": 3.24, "highest_NQR_line_MHz": 1.73}, "Co1": {"Vzz_1e21_V_per_m2": 10.2, "asymmetry": 0.34, "Vzz_axis": "at 49° to its shortest bond (to O)", "isotope": "59Co", "quadrupole_coupling_size_MHz": 104, "highest_NQR_line_MHz": 22.0}, "Co2": {"Vzz_1e21_V_per_m2": 10.2, "asymmetry": 0.42, "Vzz_axis": "at 48° to its shortest bond (to O)", "isotope": "59Co", "quadrupole_coupling_size_MHz": 104, "highest_NQR_line_MHz": 21.8}, "Co3": {"Vzz_1e21_V_per_m2": 10.2, "asymmetry": 0.32, "Vzz_axis": "at 49° to its shortest bond (to O)", "isotope": "59Co", "quadrupole_coupling_size_MHz": 104, "highest_NQR_line_MHz": 22.0}, "Si1": {"Vzz_1e21_V_per_m2": -4.47, "asymmetry": 0.51}, "Si2": {"Vzz_1e21_V_per_m2": -4.49, "asymmetry": 0.49}, "Si3": {"Vzz_1e21_V_per_m2": -4.45, "asymmetry": 0.5}, "Si4": {"Vzz_1e21_V_per_m2": -4.54, "asymmetry": 0.47}, "Si5": {"Vzz_1e21_V_per_m2": -4.5, "asymmetry": 0.49}, "Si6": {"Vzz_1e21_V_per_m2": -4.57, "asymmetry": 0.49}, "Si7": {"Vzz_1e21_V_per_m2": -4.51, "asymmetry": 0.5}, "Si8": {"Vzz_1e21_V_per_m2": -4.51, "asymmetry": 0.5}, "O1": {"Vzz_1e21_V_per_m2": 5.14, "asymmetry": 0.51, "isotope": "17O", "quadrupole_coupling_size_MHz": 3.18, "highest_NQR_line_MHz": 0.912}, "O2": {"Vzz_1e21_V_per_m2": 5.65, "asymmetry": 0.05, "isotope": "17O", "quadrupole_coupling_size_MHz": 3.5, "highest_NQR_line_MHz": 1.05}, "O3": {"Vzz_1e21_V_per_m2": 5.68, "asymmetry": 0.05, "isotope": "17O", "quadrupole_coupling_size_MHz": 3.51, "highest_NQR_line_MHz": 1.05}, "O4": {"Vzz_1e21_V_per_m2": 4.96, "asymmetry": 0.57, "isotope": "17O", "quadrupole_coupling_size_MHz": 3.07, "highest_NQR_line_MHz": 0.872}, "O5": {"Vzz_1e21_V_per_m2": 5.13, "asymmetry": 0.47, "isotope": "17O", "quadrupole_coupling_size_MHz": 3.17, "highest_NQR_line_MHz": 0.916}, "O6": {"Vzz_1e21_V_per_m2": 7.87, "asymmetry": 0.22, "isotope": "17O", "quadrupole_coupling_size_MHz": 4.87, "highest_NQR_line_MHz": 1.45}, "O7": {"Vzz_1e21_V_per_m2": 7.83, "asymmetry": 0.23, "isotope": "17O", "quadrupole_coupling_size_MHz": 4.85, "highest_NQR_line_MHz": 1.44}, "O8": {"Vzz_1e21_V_per_m2": 6.05, "asymmetry": 0.1, "isotope": "17O", "quadrupole_coupling_size_MHz": 3.75, "highest_NQR_line_MHz": 1.12}, "O9": {"Vzz_1e21_V_per_m2": 5.65, "asymmetry": 0.03, "isotope": "17O", "quadrupole_coupling_size_MHz": 3.5, "highest_NQR_line_MHz": 1.05}, "O10": {"Vzz_1e21_V_per_m2": 7.9, "asymmetry": 0.21, "isotope": "17O", "quadrupole_coupling_size_MHz": 4.89, "highest_NQR_line_MHz": 1.45}, "O11": {"Vzz_1e21_V_per_m2": 7.8, "asymmetry": 0.24, "isotope": "17O", "quadrupole_coupling_size_MHz": 4.83, "highest_NQR_line_MHz": 1.43}, "O12": {"Vzz_1e21_V_per_m2": 5.03, "asymmetry": 0.54, "isotope": "17O", "quadrupole_coupling_size_MHz": 3.11, "highest_NQR_line_MHz": 0.888}, "O13": {"Vzz_1e21_V_per_m2": 5.14, "asymmetry": 0.44, "isotope": "17O", "quadrupole_coupling_size_MHz": 3.18, "highest_NQR_line_MHz": 0.922}, "O14": {"Vzz_1e21_V_per_m2": 5.67, "asymmetry": 0.03, "isotope": "17O", "quadrupole_coupling_size_MHz": 3.51, "highest_NQR_line_MHz": 1.05}, "O15": {"Vzz_1e21_V_per_m2": 6.03, "asymmetry": 0.1, "isotope": "17O", "quadrupole_coupling_size_MHz": 3.73, "highest_NQR_line_MHz": 1.12}, "O16": {"Vzz_1e21_V_per_m2": 5.18, "asymmetry": 0.44, "isotope": "17O", "quadrupole_coupling_size_MHz": 3.2, "highest_NQR_line_MHz": 0.929}, "O17": {"Vzz_1e21_V_per_m2": 5.15, "asymmetry": 0.48, "isotope": "17O", "quadrupole_coupling_size_MHz": 3.19, "highest_NQR_line_MHz": 0.918}, "O18": {"Vzz_1e21_V_per_m2": 7.93, "asymmetry": 0.22, "isotope": "17O", "quadrupole_coupling_size_MHz": 4.91, "highest_NQR_line_MHz": 1.46}, "O19": {"Vzz_1e21_V_per_m2": 7.85, "asymmetry": 0.23, "isotope": "17O", "quadrupole_coupling_size_MHz": 4.86, "highest_NQR_line_MHz": 1.44}, "O20": {"Vzz_1e21_V_per_m2": 5.65, "asymmetry": 0.03, "isotope": "17O", "quadrupole_coupling_size_MHz": 3.5, "highest_NQR_line_MHz": 1.05}, "O21": {"Vzz_1e21_V_per_m2": 5.66, "asymmetry": 0.05, "isotope": "17O", "quadrupole_coupling_size_MHz": 3.5, "highest_NQR_line_MHz": 1.05}, "O22": {"Vzz_1e21_V_per_m2": 7.89, "asymmetry": 0.22, "isotope": "17O", "quadrupole_coupling_size_MHz": 4.89, "highest_NQR_line_MHz": 1.45}, "O23": {"Vzz_1e21_V_per_m2": 7.88, "asymmetry": 0.22, "isotope": "17O", "quadrupole_coupling_size_MHz": 4.88, "highest_NQR_line_MHz": 1.45}, "O24": {"Vzz_1e21_V_per_m2": 5.12, "asymmetry": 0.47, "isotope": "17O", "quadrupole_coupling_size_MHz": 3.17, "highest_NQR_line_MHz": 0.915}}}, "ground_state": {"method": "r²SCAN+U", "program": "our DFT code", "energy_above_hull_meV_per_atom": 0, "magnetic_order": "antiferromagnetic"}, "notes_on_the_results": {"notes": ["By Löwdin's projections, Co1's d orbitals hold 7.21 electrons, and dxy + dx²−y² − (dxz + dyz)/2 − dz² is +0.39, with z along the axis of Vzz; Co2's d orbitals hold 7.21 electrons, and dxy + dx²−y² − (dxz + dyz)/2 − dz² is +0.39, with z along the axis of Vzz; Co3's d orbitals hold 7.21 electrons, and dxy + dx²−y² − (dxz + dyz)/2 − dz² is +0.39, with z along the axis of Vzz. These counts move charge from anions to cations, so they compare only between sites with like neighbours, and to about 0.03 electron. A positive imbalance makes Vzz more positive, but uneven p orbitals, which aren't counted, often outweigh it.", "The remaining notes are on the crystal's structure and ground state.", "The electrons with a U may settle in several states, and this is the lowest that a search found in this cell."]}, "run_times": {"this_property": ["Our DFT code, r²SCAN+U single point with electric field gradients (80 atoms, 48 k-points, spin-polarised): 6.8 min on 16 vCPUs (AMD EPYC).", "Our DFT code, r²SCAN+U single point (80 atoms, 48 k-points, spin-polarised): 8.1 min on 16 vCPUs (AMD EPYC).", "Together these used 4.0 vCPU-hours."]}}